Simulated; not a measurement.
{"formula": "Na2TlIn6", "space_group": "R-3m", "property": "electric field gradients and quadrupole couplings", "method": {"name": "r²SCAN", "program": "dft", "known_error": "In our tests on 74 crystals, 83 quadrupole couplings of various elements lay typically 10% from the measured ones, and within 25% four times in five, though small ones can be far off."}, "notes": ["The gradients are for atoms at rest. Vzz is the tensor's principal value of largest size. A coupling is the size of eQVzz/h, for the isotope's tabulated quadrupole moment Q (Stone, IAEA, INDC(NDS)-0833, 2021).", "Spin–orbit coupling is left out, which can move the gradients at and beside Tl and In. In our tests it moved some heavy elements' by next to nothing, and Bi's in Bi₂Se₃ by over half.", "We haven't compared a gradient at Tl with measurement, so the known error doesn't cover it."], "caution": "Some of these results are doubtful; see the notes after them.", "values": {"sites": {"Na": {"Vzz_1e21_V_per_m2": 0.19, "asymmetry": 0.0, "isotope": "23Na", "quadrupole_coupling_size_MHz": 0.482, "highest_NQR_line_MHz": 0.241}, "Tl": {"Vzz_1e21_V_per_m2": -4.01, "asymmetry": 0.0}, "In": {"Vzz_1e21_V_per_m2": 10.4, "asymmetry": 0.17, "Vzz_axis": "at 84° to its shortest bond (to In)", "isotope": "115In", "quadrupole_coupling_size_MHz": 193, "highest_NQR_line_MHz": 32.2}}}, "structure": {"cell": {"a": 8.933, "c": 10.452}, "sites": [["Na", "6c", 0, 0, 0.3301], ["Tl", "3a", 0, 0, 0], ["In", "18g", 0.3328, 0, 0.5]], "relaxed_in": "r²SCAN", "starting_structure": "a calculated one from the Alexandria database"}, "ground_state": {"method": "r²SCAN", "program": "dft", "energy_above_hull_meV_per_atom": 36, "magnetic_order": "none"}, "notes_on_the_results": {"notes": ["By Löwdin's projections, In's p orbital along the axis of Vzz holds 0.58 electrons, and the two across it 0.72 each on average. These counts move charge from anions to cations, so they compare only between sites with like neighbours, and to about 0.03 electron. In our tests an imbalance of under 0.2 electron followed the gradient poorly.", "At Na and Tl, a coarser mesh of k-points may change the gradient by up to a quarter, or by 0.04 × 10²¹ V/m² where it is small."]}, "run_times": {"this_property": ["r²SCAN single point with electric field gradients, 2 runs (9 atoms): 7 s (864 k-points) and 22 s (2,048 k-points) on 16 vCPUs.", "r²SCAN single point (9 atoms, 500 k-points): 11 s on 4 vCPUs (AMD EPYC).", "Together these used 8.5 vCPU-minutes."]}}